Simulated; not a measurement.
{"formula": "AgSbOSe", "space_group": "P4/nmm", "property": "electric field gradients and quadrupole couplings", "method": {"name": "r²SCAN", "program": "dft", "known_error": "In our tests on 74 crystals, 83 quadrupole couplings of various elements lay typically 10% from the measured ones, and within 25% four times in five, though small ones can be far off."}, "notes": ["The gradients are for atoms at rest. Vzz is the tensor's principal value of largest size. A coupling is the size of eQVzz/h, for the isotope's tabulated quadrupole moment Q (Stone, IAEA, INDC(NDS)-0833, 2021).", "Spin–orbit coupling is left out, which can move the gradients at and beside Sb. In our tests it moved some heavy elements' by next to nothing, and Bi's in Bi₂Se₃ by over half.", "The remaining notes are on the crystal's structure and ground state.", "r²SCAN puts Cu's and Ag's filled d levels too high, so such a compound's gap is typically 0.6 to 1.1 eV too narrow, and can close."], "values": {"sites": {"Ag": {"Vzz_1e21_V_per_m2": -1.82, "asymmetry": 0.0}, "Sb": {"Vzz_1e21_V_per_m2": -6.04, "asymmetry": 0.0, "Vzz_axis": "along c", "isotope": "121Sb", "quadrupole_coupling_size_MHz": 79.2, "highest_NQR_line_MHz": 23.8}, "O": {"Vzz_1e21_V_per_m2": -1.9, "asymmetry": 0.0, "isotope": "17O", "quadrupole_coupling_size_MHz": 1.18, "highest_NQR_line_MHz": 0.353}, "Se": {"Vzz_1e21_V_per_m2": 12.1, "asymmetry": 0.0}}}, "structure": {"origin_choice": 2, "cell": {"a": 3.901, "c": 9.513}, "sites": [["Ag", "2a", 0.75, 0.25, 0], ["Sb", "2c", 0.25, 0.25, 0.3752], ["O", "2b", 0.75, 0.25, 0.5], ["Se", "2c", 0.25, 0.25, 0.7923]], "relaxed_in": "r²SCAN", "starting_structure": "a calculated one from the Open Quantum Materials Database"}, "ground_state": {"method": "r²SCAN", "program": "dft", "energy_above_hull_meV_per_atom": 121, "magnetic_order": "none"}, "notes_on_the_results": {"notes": ["By Löwdin's projections, Sb's p orbital along the axis of Vzz holds 0.68 electrons, and the two across it 0.61 each on average. These counts move charge from anions to cations, so they compare only between sites with like neighbours, and to about 0.03 electron. In our tests an imbalance of under 0.2 electron followed the gradient poorly."]}, "run_times": {"this_property": ["r²SCAN single point with electric field gradients (8 atoms, 256 k-points): 14 s on 4 vCPUs (Intel Xeon).", "r²SCAN single point (8 atoms, 256 k-points): 11 s on 4 vCPUs (AMD EPYC).", "Together these used 1.7 vCPU-minutes."]}}